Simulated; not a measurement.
{"material": "amorphous SiO₂/largely crystalline HfO₂ with an oxide layer of 50% Li and 50% Sr", "family": "dipole layers between amorphous silica and largely crystalline hafnia", "design": {"dopant": "Sr", "codopant": "Li", "share": 50}, "added_cations_1e14_per_cm2": {"Li": 3.63, "Sr": 3.63}, "method": "Learned potentials made this structure. NEP89 quenched the two films, and PET-MAD relaxed them, and then, with every mass set to 25 u, melted the middle of the stack at 5000 K, held it at 3200 K for 4.5 ps, cooled it to 1400 K in 9 ps and then to 100 K, and relaxed it. r²SCAN at 500 eV (PAW, Γ point, dipole correction) then relaxed it for up to 12 steps, towards 0.12 eV/Å. Atoms tagged 0 stayed where the potentials put them, and those tagged 2 moved as one body. The undoped stacks' and crystalline oxides' values were calculated beforehand in the DFT code, with the same PAW files. A threshold shift is the vacuum step of a blank, which is the same stack with a layer of HfO₂, less this stack's.", "check_against_measurements": "This method missed its check: for six elements, differences between mean shifts were 0.32 V off, where 0.25 was allowed and predicting no change gives 0.44. That supports a large change's direction, and not its size. The other quantities are unchecked. No measured shift was compared for Li. Measured with Sr alone, in other stacks: the most negative of five caps of unknown dose (Kirsch et al., Applied Physics Letters, 2008), whose shifts were 0.25 to 0.6 V in size (Sivasubramani et al., VLSI Symposium 2007).", "limits": "There is no silicon channel, gate metal or fixed charge, and the layer was put at the interface by hand. The potentials have no explicit long-range electrostatics. PET-MAD's energies favour large dipoles more than r²SCAN's do, so it probably exaggerates differences between layers. The slab's free faces can set its gap. The melt's height is fixed by an assumed volume for each oxide, which the added thickness mostly repeats.", "note": "This is one small glass. Its step scatters from glass to glass by 0.6 to 1.2 V, depending on the layer, so only the mean of many is a prediction. A state's shares are as the DFT code divides it among the atoms, and another division would give other shares.", "zero_of_the_shifts": "The blank only adds HfO₂ to HfO₂, which should shift nothing, yet its vacuum step lies 0.26 ± 0.05 V from that of the stack with no layer, for an unknown cause. So the zero of these shifts is unsure by about that much, and those from the blank were mostly more negative than the measured ones.", "threshold_shift_of_all_cells_V": {"mean": -0.884, "standard_error": 0.082, "cells": 128, "mean_from_the_stack_with_no_layer": -0.619}, "r2SCAN": {"vacuum_step_hafnia_less_silica_eV": -0.193, "slab_gap_eV": 3.327, "highest_filled_state_shares": {"Si": 0.0, "O": 0.94, "Hf": 0.05, "Sr": 0.0, "Li": 0.0}, "lowest_empty_state_shares": {"Si": 0.0, "O": 0.5, "Hf": 0.48, "Sr": 0.02, "Li": 0.0}, "threshold_shift_V": -0.968, "largest_force_left_eV_per_angstrom": 0.096, "dopants": {"Li": {"effective_coordination_number": 3.13, "oxygen_bond_angstrom": 1.918, "share_of_its_oxygens_on_Si": 0.64, "share_of_its_oxygens_on_Hf": 0.57}, "Sr": {"effective_coordination_number": 6.19, "oxygen_bond_angstrom": 2.64, "share_of_its_oxygens_on_Si": 0.54, "share_of_its_oxygens_on_Hf": 0.73}}, "Si_O_Si_bridges": 41, "oxygens_on_one_Si": 14, "O_O_bonds": 0}, "structure_from_the_learned_potentials": {"cell_angstrom": [10.5, 10.5, 29.0], "elements": "Si Si O O Si O Si O Si Si O O O O O O Si O O Si O O Si O O O O O Si O O O O Si O O Si Si O O Si O Si Si O O Si Si O O O O O O Si O O O O O O O Si O O Si O Si Si O O Si O O O O O O Hf O Hf O O O Hf O O O O O O O Hf O O Hf O O O Hf O Hf Hf Hf Hf O Hf O Hf Hf O Hf O O O O O Hf O O Hf Hf O O Hf Hf O O O O O O O O O Hf Hf O O O Hf O Hf Hf O Sr Li Li Sr Li O O O Li O O Sr Sr", "tags": "01010000111000011101111001001111111001100001110001010110001110011110111022211112211121111122122211112122122121122121211221212111121112221121111211111111111111", "positions_angstrom": [[4.026, 0.804, 6.303], [9.384, 5.79, 15.94], [7.85, 9.579, 5.457], [8.192, 5.961, 10.022], [6.425, 9.243, 6.215], [7.815, 1.216, 8.671], [9.622, 6.257, 6.132], [5.628, 2.714, 8.95], [7.362, 9.259, 13.633], [2.748, 2.41, 10.698], [1.068, 7.909, 11.088], [0.784, 2.546, 5.612], [5.471, 4.987, 5.663], [0.204, 5.222, 5.432], [9.85, 6.064, 7.751], [6.229, 7.517, 10.006], [6.993, 2.216, 9.676], [1.848, 9.935, 9.7], [6.724, 6.075, 7.724], [6.766, 6.157, 9.313], [10.294, 4.405, 9.813], [3.591, 3.78, 10.385], [8.892, 4.59, 10.612], [9.876, 7.841, 5.785], [8.093, 5.905, 5.623], [5.47, 9.612, 11.075], [2.8, 4.302, 5.551], [1.184, 4.244, 7.625], [6.805, 8.756, 10.848], [6.36, 2.738, 13.648], [1.642, 6.119, 9.392], [2.016, 2.054, 9.299], [8.708, 9.12, 14.464], [4.691, 4.003, 9.238], [5.652, 5.138, 9.911], [3.598, 0.368, 7.836], [8.024, 10.09, 8.58], [1.96, 6.523, 10.944], [7.457, 8.29, 12.275], [4.524, 2.376, 6.147], [1.084, 0.961, 5.915], [5.212, 10.276, 5.831], [9.383, 9.387, 6.027], [6.331, 1.452, 12.725], [9.209, 4.696, 12.143], [3.888, 1.21, 10.692], [1.238, 4.073, 6.013], [2.177, 0.593, 8.625], [4.113, 4.438, 7.804], [7.432, 0.297, 13.056], [6.049, 7.687, 5.816], [1.451, 5.527, 12.136], [2.629, 0.649, 5.434], [8.023, 9.494, 10.08], [10.229, 2.835, 15.344], [6.734, 9.429, 7.817], [9.28, 9.691, 7.632], [1.032, 0.646, 7.503], [7.963, 3.43, 9.996], [6.598, 1.658, 11.146], [3.486, 6.701, 11.432], [10.432, 10.447, 5.334], [4.257, 4.004, 6.246], [7.048, 0.346, 15.986], [4.855, 0.735, 13.003], [1.474, 9.487, 11.228], [0.396, 10.256, 12.079], [0.467, 5.274, 8.645], [4.261, 10.494, 11.653], [8.05, 6.404, 15.186], [2.934, 9.682, 12.053], [6.55, 6.152, 6.13], [5.466, 9.763, 22.854], [7.932, 8.344, 21.512], [2.917, 9.887, 22.968], [4.19, 6.807, 18.694], [7.15, 6.668, 19.396], [0.103, 1.239, 20.878], [3.151, 6.066, 13.482], [10.44, 9.914, 23.011], [9.768, 1.34, 22.658], [5.979, 8.035, 16.746], [0.148, 8.14, 20.947], [3.714, 4.326, 17.84], [9.535, 4.677, 22.525], [9.571, 4.314, 15.25], [9.187, 5.642, 17.575], [1.36, 6.203, 19.198], [1.257, 4.666, 17.106], [0.19, 4.738, 20.883], [3.028, 6.544, 22.895], [7.956, 4.492, 21.341], [2.729, 6.152, 17.553], [0.532, 3.003, 22.804], [8.401, 6.37, 22.986], [6.688, 9.948, 21.285], [9.477, 10.326, 17.803], [0.056, 6.833, 15.529], [1.839, 8.095, 17.434], [1.59, 8.257, 15.398], [5.496, 1.288, 21.049], [5.347, 9.872, 16.112], [4.171, 8.226, 22.406], [1.861, 2.999, 21.279], [9.141, 0.2, 15.845], [2.684, 8.253, 20.992], [1.573, 9.95, 21.361], [9.669, 1.686, 14.316], [4.223, 1.04, 22.658], [2.466, 2.986, 17.028], [5.208, 6.237, 13.509], [9.593, 8.019, 22.563], [0.341, 6.43, 22.867], [9.79, 2.076, 16.727], [2.762, 4.791, 21.051], [1.342, 2.857, 15.26], [5.749, 1.73, 23.666], [6.095, 6.648, 15.234], [3.492, 4.166, 14.049], [8.619, 2.95, 23.367], [6.897, 6.318, 21.468], [0.117, 4.583, 18.785], [8.007, 0.86, 21.937], [1.471, 2.989, 19.121], [4.291, 4.927, 22.56], [5.756, 8.085, 18.828], [1.281, 10.097, 19.346], [4.108, 2.122, 16.035], [7.074, 9.546, 19.318], [3.448, 3.004, 22.729], [0.508, 9.902, 15.416], [5.346, 8.276, 20.785], [5.935, 4.848, 16.08], [5.52, 6.756, 22.842], [2.701, 1.135, 21.137], [1.655, 6.454, 21.297], [10.495, 1.346, 18.687], [3.266, 9.702, 15.739], [5.98, 4.283, 23.346], [5.421, 4.934, 20.849], [5.033, 3.472, 14.953], [4.578, 9.819, 18.063], [2.603, 9.88, 17.829], [6.809, 2.797, 22.427], [3.251, 6.624, 15.589], [9.264, 8.225, 18.929], [0.592, 3.9, 12.071], [9.466, 0.647, 12.727], [1.94, 0.932, 13.903], [4.11, 5.048, 19.587], [1.751, 1.141, 17.432], [9.3, 3.04, 19.036], [1.872, 7.646, 13.595], [5.237, 6.318, 11.52], [5.984, 8.82, 14.364], [1.846, 2.47, 11.979], [9.905, 6.975, 12.968], [7.119, 4.339, 18.603]]}, "structure_after_r2SCAN": {"cell_angstrom": [10.5, 10.5, 29.0], "elements": "Si Si O O Si O Si O Si Si O O O O O O Si O O Si O O Si O O O O O Si O O O O Si O O Si Si O O Si O Si Si O O Si Si O O O O O O Si O O O O O O O Si O O Si O Si Si O O Si O O O O O O Hf O Hf O O O Hf O O O O O O O Hf O O Hf O O O Hf O Hf Hf Hf Hf O Hf O Hf Hf O Hf O O O O O Hf O O Hf Hf O O Hf Hf O O O O O O O O O Hf Hf O O O Hf O Hf Hf O Sr Li Li Sr Li O O O Li O O Sr Sr", "tags": "01010000111000011101111001001111111001100001110001010110001110011110111022211112211121111122122211112122122121122121211221212111121112221121111211111111111111", "positions_angstrom": [[4.026, 0.804, 6.303], [9.385, 5.695, 15.945], [7.85, 9.579, 5.457], [8.179, 5.96, 10.029], [6.425, 9.243, 6.215], [7.815, 1.216, 8.671], [9.622, 6.257, 6.132], [5.628, 2.714, 8.95], [7.323, 9.251, 13.655], [2.737, 2.401, 10.705], [1.064, 7.892, 11.08], [0.784, 2.546, 5.612], [5.471, 4.987, 5.663], [0.204, 5.222, 5.432], [9.85, 6.064, 7.751], [6.221, 7.522, 9.992], [6.992, 2.215, 9.682], [1.84, 9.92, 9.68], [6.724, 6.075, 7.724], [6.755, 6.157, 9.315], [10.28, 4.41, 9.805], [3.583, 3.767, 10.383], [8.886, 4.592, 10.615], [9.876, 7.841, 5.785], [8.093, 5.905, 5.623], [5.458, 9.623, 11.036], [2.8, 4.302, 5.551], [1.184, 4.244, 7.625], [6.79, 8.758, 10.842], [6.326, 2.736, 13.643], [1.642, 6.103, 9.402], [1.995, 2.046, 9.308], [8.679, 9.079, 14.464], [4.686, 3.997, 9.241], [5.641, 5.138, 9.91], [3.598, 0.368, 7.836], [8.024, 10.09, 8.58], [1.96, 6.508, 10.958], [7.411, 8.296, 12.282], [4.524, 2.376, 6.147], [1.084, 0.961, 5.915], [5.212, 10.276, 5.831], [9.383, 9.387, 6.027], [6.307, 1.444, 12.727], [9.203, 4.696, 12.147], [3.876, 1.203, 10.67], [1.238, 4.073, 6.013], [2.177, 0.593, 8.625], [4.113, 4.438, 7.804], [7.399, 0.289, 13.087], [6.049, 7.687, 5.816], [1.444, 5.52, 12.153], [2.629, 0.649, 5.434], [8.019, 9.487, 10.077], [10.25, 2.748, 15.369], [6.734, 9.429, 7.817], [9.28, 9.691, 7.632], [1.032, 0.646, 7.503], [7.96, 3.429, 10.0], [6.599, 1.649, 11.15], [3.485, 6.692, 11.439], [10.432, 10.447, 5.334], [4.257, 4.004, 6.246], [7.043, 0.268, 16.034], [4.835, 0.718, 12.984], [1.465, 9.467, 11.21], [0.382, 10.235, 12.061], [0.467, 5.274, 8.645], [4.248, 10.489, 11.631], [8.067, 6.316, 15.164], [2.926, 9.67, 12.022], [6.55, 6.152, 6.13], [5.393, 9.637, 22.907], [7.858, 8.218, 21.564], [2.843, 9.761, 23.02], [4.129, 6.705, 18.73], [7.103, 6.537, 19.442], [0.034, 1.126, 20.927], [3.141, 6.055, 13.516], [10.366, 9.788, 23.063], [9.694, 1.214, 22.71], [5.975, 7.94, 16.784], [0.07, 8.007, 20.997], [3.679, 4.238, 17.871], [9.461, 4.552, 22.577], [9.592, 4.224, 15.256], [9.16, 5.539, 17.572], [1.303, 6.089, 19.238], [1.22, 4.547, 17.142], [0.112, 4.625, 20.927], [2.954, 6.418, 22.948], [7.882, 4.366, 21.393], [2.663, 6.058, 17.597], [0.458, 2.877, 22.856], [8.327, 6.244, 23.038], [6.614, 9.822, 21.337], [9.454, 10.231, 17.822], [0.055, 6.742, 15.539], [1.785, 8.006, 17.481], [1.574, 8.185, 15.437], [5.422, 1.162, 21.101], [5.339, 9.796, 16.184], [4.098, 8.1, 22.458], [1.787, 2.873, 21.331], [9.136, 0.138, 15.877], [2.61, 8.127, 21.044], [1.499, 9.824, 21.414], [9.669, 1.614, 14.342], [4.149, 0.914, 22.711], [2.449, 2.881, 17.066], [5.193, 6.24, 13.536], [9.52, 7.893, 22.615], [0.267, 6.304, 22.919], [9.833, 1.988, 16.758], [2.688, 4.665, 21.103], [1.363, 2.75, 15.279], [5.675, 1.604, 23.718], [6.121, 6.594, 15.251], [3.471, 4.152, 14.072], [8.545, 2.824, 23.419], [6.824, 6.192, 21.52], [0.071, 4.466, 18.823], [7.933, 0.734, 21.989], [1.422, 2.883, 19.169], [4.217, 4.801, 22.612], [5.716, 7.956, 18.882], [1.233, 9.984, 19.397], [4.112, 2.078, 16.047], [7.029, 9.42, 19.367], [3.374, 2.878, 22.781], [0.484, 9.822, 15.429], [5.264, 8.159, 20.827], [5.91, 4.808, 16.094], [5.446, 6.63, 22.894], [2.628, 1.009, 21.189], [1.581, 6.328, 21.349], [10.474, 1.236, 18.737], [3.254, 9.616, 15.81], [5.906, 4.157, 23.398], [5.348, 4.808, 20.896], [5.002, 3.442, 14.965], [4.56, 9.712, 18.12], [2.586, 9.769, 17.894], [6.735, 2.671, 22.479], [3.176, 6.549, 15.624], [9.214, 8.12, 18.959], [0.587, 3.882, 12.129], [9.446, 0.632, 12.726], [1.926, 0.828, 13.912], [4.044, 4.938, 19.627], [1.765, 1.032, 17.499], [9.257, 2.926, 19.06], [1.867, 7.656, 13.608], [5.232, 6.306, 11.551], [5.96, 8.798, 14.399], [1.847, 2.446, 11.996], [9.889, 6.979, 12.994], [7.058, 4.204, 18.634]]}, "run_times": ["melt and quench of 2 cells with the learned potential PET-MAD, 64 runs (158 atoms): 2,682 to 5,552 s each on 4 vCPUs (AMD EPYC, Intel Xeon).", "r²SCAN relaxation, 128 runs (158 atoms): 75 to 1,528 s each on 16 vCPUs (AMD EPYC, Intel Xeon).", "HSE06 single point, 4 runs (158 atoms): 374 to 922 s each on 16 vCPUs (AMD EPYC, Intel Xeon)."]}